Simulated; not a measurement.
{"material": "amorphous Al₀.₇Si₀.₃O₁.₆₅ on InP", "family": "amorphous insulators on silicon, germanium and other cubic channels", "design": {"channel": "InP", "host": "Al", "guest": "Si", "share": 0.3, "nitrogen": 0}, "what": "one periodic stack of amorphous Al₀.₇Si₀.₃O₁.₆₅ and InP(001), with two interfaces", "formula": "Al44In48O116P40Si19", "method": "A stack is periodic, with two abrupt interfaces on InP(001), and has no native oxide, interlayer, hydrogen or fixed charge. Both of the channel's faces end in In. The insulator has just enough extra anions to take the electrons of the faces' cut bonds. The insulator was melted and quenched between the faces by the learned potential PET-MAD, with every mass set to 25 u, under restraints that keep the channel whole, its back bonds free of anions, the anions apart and the film unpolarised. Then r²SCAN relaxed it for up to about eight steps at one k-point, with the channel's inner planes held, and lined up the two sides by the potentials at their atoms. The insulator's edges are medians over 6 cells of the glass alone, which PET-MAD quenched and r²SCAN relaxed. They are from PBE0 with 1/ε∞ of exact exchange, in one snapshot of PET-MAD's zero-point and 300 K vibrations. The channel's edges are HSE06's at r²SCAN's lattice, with the valence edge raised as spin–orbit coupling raises r²SCAN's. The code is our DFT code, but for the channel's lattice and spin–orbit shift and the glass's ε∞, which are VASP's.", "check_against_measurements": {"summary": "This method failed its check, against internal photoemission from one group on 12 channels and photoemission from seven groups on silicon. Between channels, a change in the insulator's conduction edge over the channel's valence edge was 0.68 eV off (root mean square), where 0.5 was allowed and predicting no change gives 0.70. A change of insulator was 0.69 eV off for electrons, against 0.64, and 0.87 for holes, against 0.92. Without silica, both were about twice as far off as predicting no change. Against internal photoemission, the conduction edges of insulators other than silica lay 0.5 eV too low on silicon, on average, and 0.5 eV too high on germanium. Barriers for holes were 0.7 eV too high on average, and Al₂O₃'s and HfO₂'s on silicon 0.9 to 2.3 eV too high. Nine of the alloy channels weren't compared, SiGe among them. The channel's gap, which the barrier for electrons subtracts, is unchecked, as are the density, the permittivity and the bonds.", "properties": {}}, "caveats": ["The potential feels no long-range field, and it sets where the ions near the interface end up, and so the interface's dipole. Melting eight pairs again in r²SCAN moved their mean barriers by up to 0.7 eV, and the standard errors leave that out.", "A stack has a gap if r²SCAN gives it over 0.3 eV at its one k-point. The others are averaged in, and the mean is unsound if they are the majority.", "By our own rule, a cell is partly crystallised if its cations' strongest Bragg peak is over half a perfect crystal's. Glassy ones have 0.15 to 0.4 of it, and some lie between.", "The hybrid's gaps of these glasses can miss those of real films by about 2 eV either way. Silica's is 9.9 eV against a measured 8.9 (Afanas'ev and Stesmans, 2000)."], "against_photoemission": "This very pair wasn't compared. In the check's Al₂O₃ on InP, the insulator's conduction edge over the channel's valence edge is within 0.1 eV of one group's measured value, and the barrier for holes is 1.08 eV above what follows from that group's gap of the insulator. This design may miss by another amount.", "this_stack": {"electron_barrier_ev": 2.73, "hole_barrier_ev": 3.808, "r2scan_gap_at_one_k_point_ev": 1.737}, "mean_of_all_stacks": {"electron_barrier_ev": 3.497, "hole_barrier_ev": 3.041, "percent_with_a_gap": 100.0}, "partly_crystallised": false, "strongest_bragg_peak_of_the_cations": 0.179, "mean_atom_of_the_channel_faces": {"bonds_to_insulator_anions": 2.5, "bonds_to_insulator_cations": 0.625, "bonds_along_the_face": 0.0, "share_with_under_four_bonds": 0.0}, "largest_force_left_ev_angstrom": 0.054, "quench_ps": 13.8, "structure_from_learned_potential": {"lattice_angstrom": [[11.81, 0.0, 0.0], [0.0, 11.81, 0.0], [0.0, 0.0, 33.428]], "sites_fractional": [["In", 0.043, 0.0267, 0.4355], ["In", 0.2562, 0.2723, 0.4487], ["In", 0.9724, 0.4981, 0.4422], ["In", 0.2549, 0.7415, 0.4367], ["In", 0.4996, 0.9983, 0.446], ["In", 0.7575, 0.2446, 0.4387], ["In", 0.5208, 0.4988, 0.4415], ["In", 0.7217, 0.73, 0.4309], ["P", 0.1199, 0.3808, 0.4021], ["P", 0.3686, 0.127, 0.4025], ["P", 0.1308, 0.8709, 0.3954], ["P", 0.3828, 0.6159, 0.3982], ["P", 0.6346, 0.3742, 0.3951], ["P", 0.8879, 0.1263, 0.3953], ["P", 0.6145, 0.8797, 0.3959], ["P", 0.87, 0.6231, 0.3931], ["In", 0.0061, 0.2565, 0.353], ["In", 0.2566, 0.0054, 0.3537], ["In", 0.9992, 0.7506, 0.3523], ["In", 0.247, 0.4967, 0.3544], ["In", 0.4979, 0.2461, 0.3568], ["In", 0.752, 0.0024, 0.3537], ["In", 0.4966, 0.7491, 0.3523], ["In", 0.7484, 0.4972, 0.3505], ["P", 0.125, 0.125, 0.3091], ["P", 0.375, 0.375, 0.3091], ["P", 0.125, 0.625, 0.3091], ["P", 0.375, 0.875, 0.3091], ["P", 0.625, 0.125, 0.3091], ["P", 0.875, 0.375, 0.3091], ["P", 0.625, 0.625, 0.3091], ["P", 0.875, 0.875, 0.3091], ["In", 0.0, 0.0, 0.265], ["In", 0.25, 0.25, 0.265], ["In", 0.0, 0.5, 0.265], ["In", 0.25, 0.75, 0.265], ["In", 0.5, 0.0, 0.265], ["In", 0.75, 0.25, 0.265], ["In", 0.5, 0.5, 0.265], ["In", 0.75, 0.75, 0.265], ["P", 0.125, 0.375, 0.2208], ["P", 0.375, 0.125, 0.2208], ["P", 0.125, 0.875, 0.2208], ["P", 0.375, 0.625, 0.2208], ["P", 0.625, 0.375, 0.2208], ["P", 0.875, 0.125, 0.2208], ["P", 0.625, 0.875, 0.2208], ["P", 0.875, 0.625, 0.2208], ["In", 0.0, 0.25, 0.1766], ["In", 0.25, 0.0, 0.1766], ["In", 0.0, 0.75, 0.1766], ["In", 0.25, 0.5, 0.1766], ["In", 0.5, 0.25, 0.1766], ["In", 0.75, 0.0, 0.1766], ["In", 0.5, 0.75, 0.1766], ["In", 0.75, 0.5, 0.1766], ["P", 0.125, 0.125, 0.1325], ["P", 0.375, 0.375, 0.1325], ["P", 0.125, 0.625, 0.1325], ["P", 0.375, 0.875, 0.1325], ["P", 0.625, 0.125, 0.1325], ["P", 0.875, 0.375, 0.1325], ["P", 0.625, 0.625, 0.1325], ["P", 0.875, 0.875, 0.1325], ["In", 0.0026, 0.0023, 0.0863], ["In", 0.2535, 0.2475, 0.0854], ["In", 0.0025, 0.5015, 0.0863], ["In", 0.2461, 0.7528, 0.0871], ["In", 0.4917, 0.0102, 0.0888], ["In", 0.7532, 0.2487, 0.0896], ["In", 0.5001, 0.504, 0.0895], ["In", 0.7571, 0.7425, 0.0889], ["P", 0.1344, 0.3836, 0.0371], ["P", 0.3679, 0.118, 0.0402], ["P", 0.1166, 0.8674, 0.0406], ["P", 0.39, 0.6416, 0.0421], ["P", 0.6155, 0.3651, 0.05], ["P", 0.8928, 0.1486, 0.041], ["P", 0.6377, 0.8907, 0.0543], ["P", 0.8628, 0.6053, 0.0425], ["In", 0.0059, 0.2732, 0.986], ["In", 0.2576, 0.9544, 0.9905], ["In", 0.9648, 0.7527, 0.0001], ["In", 0.2972, 0.489, 0.0011], ["In", 0.5024, 0.242, 0.9972], ["In", 0.7638, 0.0104, 0.0071], ["In", 0.5212, 0.7828, 0.0048], ["In", 0.7384, 0.4435, 0.9948], ["O", 0.4323, 0.6377, 0.7225], ["O", 0.8876, 0.3728, 0.9543], ["O", 0.2119, 0.3038, 0.6888], ["O", 0.3891, 0.2866, 0.5814], ["Al", 0.4213, 0.7859, 0.7042], ["O", 0.2303, 0.6495, 0.6037], ["Al", 0.8384, 0.8594, 0.7973], ["O", 0.4963, 0.9196, 0.8995], ["O", 0.5843, 0.2697, 0.7558], ["Si", 0.4191, 0.8609, 0.8664], ["Al", 0.6575, 0.1392, 0.7624], ["O", 0.7267, 0.0633, 0.6412], ["Si", 0.3214, 0.01, 0.5796], ["O", 0.8946, 0.744, 0.7675], ["Al", 0.6422, 0.3778, 0.7234], ["O", 0.1351, 0.1479, 0.4691], ["O", 0.896, 0.5712, 0.6991], ["Al", 0.026, 0.2914, 0.7986], ["Al", 0.6431, 0.8277, 0.7204], ["Al", 0.7101, 0.6621, 0.5138], ["O", 0.4832, 0.4598, 0.5331], ["O", 0.6921, 0.8779, 0.7791], ["O", 0.1779, 0.5205, 0.7259], ["Si", 0.3433, 0.2904, 0.7003], ["Si", 0.9684, 0.2472, 0.5643], ["O", 0.0687, 0.8684, 0.8834], ["Al", 0.8714, 0.0604, 0.5139], ["O", 0.4497, 0.7044, 0.6009], ["Al", 0.9032, 0.4426, 0.7262], ["O", 0.1237, 0.9714, 0.8085], ["Si", 0.7883, 0.043, 0.6855], ["Al", 0.5489, 0.2072, 0.6574], ["O", 0.996, 0.7444, 0.9348], ["O", 0.4102, 0.3738, 0.4609], ["O", 0.1582, 0.9512, 0.505], ["O", 0.2244, 0.7383, 0.5038], ["Al", 0.5029, 0.1851, 0.5717], ["Si", 0.1002, 0.6675, 0.5126], ["Al", 0.6539, 0.3872, 0.8781], ["Al", 0.4203, 0.3389, 0.5121], ["Si", 0.2692, 0.8731, 0.5078], ["O", 0.7005, 0.2459, 0.8843], ["O", 0.6205, 0.8796, 0.5996], ["O", 0.9016, 0.9875, 0.7952], ["O", 0.6599, 0.391, 0.8249], ["Al", 0.1375, 0.0923, 0.5184], ["Al", 0.3955, 0.4061, 0.6167], ["O", 0.3798, 0.5661, 0.936], ["O", 0.2945, 0.9102, 0.8634], ["O", 0.273, 0.3009, 0.5144], ["O", 0.5342, 0.1379, 0.9443], ["O", 0.1087, 0.8911, 0.6686], ["O", 0.2852, 0.5299, 0.7881], ["O", 0.0118, 0.0655, 0.9397], ["O", 0.5384, 0.0303, 0.7582], ["O", 0.5827, 0.9871, 0.5016], ["O", 0.3784, 0.5323, 0.6453], ["O", 0.9224, 0.3578, 0.5404], ["Al", 0.2507, 0.8915, 0.6635], ["Al", 0.1347, 0.5019, 0.7804], ["Al", 0.6602, 0.9332, 0.5457], ["Si", 0.4856, 0.4743, 0.9389], ["O", 0.6654, 0.0874, 0.5575], ["Al", 0.7962, 0.1917, 0.8447], ["Al", 0.7038, 0.6327, 0.9354], ["Al", 0.9274, 0.6539, 0.8087], ["O", 0.6495, 0.3019, 0.6768], ["O", 0.1493, 0.3741, 0.8139], ["Al", 0.6731, 0.1941, 0.9334], ["O", 0.2783, 0.9691, 0.622], ["O", 0.5776, 0.4838, 0.7605], ["O", 0.5248, 0.0622, 0.6718], ["Si", 0.8796, 0.4784, 0.9225], ["O", 0.1743, 0.6718, 0.8955], ["Si", 0.0282, 0.0236, 0.7805], ["O", 0.4209, 0.2959, 0.6581], ["O", 0.8005, 0.758, 0.4846], ["Al", 0.8994, 0.8425, 0.5077], ["O", 0.6375, 0.604, 0.5619], ["Al", 0.5135, 0.9886, 0.944], ["O", 0.4914, 0.8919, 0.8244], ["Al", 0.6094, 0.9415, 0.6485], ["O", 0.7822, 0.3806, 0.7454], ["O", 0.6029, 0.2237, 0.6088], ["Al", 0.3221, 0.6253, 0.8922], ["Si", 0.1337, 0.1312, 0.9259], ["O", 0.1086, 0.2625, 0.9375], ["O", 0.546, 0.8226, 0.6769], ["O", 0.9901, 0.509, 0.8959], ["O", 0.0859, 0.6132, 0.4681], ["O", 0.698, 0.3953, 0.5398], ["O", 0.7472, 0.1223, 0.7211], ["O", 0.4241, 0.3903, 0.9723], ["Al", 0.1131, 0.3962, 0.7054], ["O", 0.4461, 0.0585, 0.5848], ["O", 0.8884, 0.7709, 0.8398], ["O", 0.9934, 0.131, 0.5345], ["O", 0.3326, 0.9018, 0.5489], ["O", 0.7797, 0.1641, 0.4969], ["Al", 0.2376, 0.2852, 0.5664], ["O", 0.3207, 0.7508, 0.6642], ["O", 0.0659, 0.5933, 0.818], ["O", 0.2466, 0.4296, 0.5916], ["Al", 0.7407, 0.8504, 0.9438], ["O", 0.6991, 0.6922, 0.724], ["O", 0.8673, 0.2037, 0.5925], ["Si", 0.3488, 0.6567, 0.6279], ["O", 0.9798, 0.3881, 0.683], ["Si", 0.1562, 0.5389, 0.591], ["Si", 0.8217, 0.4283, 0.5186], ["Al", 0.9088, 0.806, 0.892], ["Al", 0.4352, 0.0423, 0.715], ["O", 0.5201, 0.4218, 0.8963], ["O", 0.7996, 0.4614, 0.6297], ["O", 0.7993, 0.1223, 0.9464], ["Al", 0.7334, 0.1506, 0.5984], ["O", 0.1515, 0.1048, 0.8792], ["O", 0.6543, 0.3074, 0.9656], ["O", 0.0386, 0.1611, 0.7781], ["O", 0.8401, 0.8643, 0.9846], ["O", 0.2384, 0.1102, 0.5583], ["Al", 0.5748, 0.7417, 0.5794], ["O", 0.2547, 0.5035, 0.8676], ["Al", 0.3308, 0.5298, 0.737], ["O", 0.641, 0.7435, 0.9625], ["Al", 0.1639, 0.9717, 0.8573], ["Al", 0.58, 0.593, 0.7253], ["O", 0.8401, 0.3944, 0.4702], ["O", 0.2101, 0.8221, 0.9507], ["Si", 0.5959, 0.4727, 0.5594], ["O", 0.6335, 0.7866, 0.5337], ["O", 0.7179, 0.9231, 0.6913], ["Al", 0.7899, 0.4089, 0.7993], ["O", 0.4104, 0.7231, 0.8708], ["O", 0.0249, 0.4027, 0.7563], ["O", 0.6301, 0.6155, 0.4694], ["O", 0.8951, 0.1228, 0.8735], ["O", 0.3476, 0.9231, 0.7056], ["Si", 0.8912, 0.0634, 0.9162], ["O", 0.6259, 0.5015, 0.6884], ["O", 0.6063, 0.1515, 0.4497], ["O", 0.5589, 0.4391, 0.6061], ["O", 0.6021, 0.5333, 0.9554], ["Al", 0.855, 0.7023, 0.7187], ["O", 0.2353, 0.0841, 0.9529], ["O", 0.0484, 0.5247, 0.6201], ["Al", 0.1091, 0.5531, 0.8693], ["O", 0.0934, 0.2724, 0.5795], ["O", 0.4172, 0.3511, 0.8194], ["O", 0.8446, 0.9334, 0.909], ["O", 0.8167, 0.9379, 0.5393], ["O", 0.5183, 0.2246, 0.5214], ["O", 0.0448, 0.9621, 0.7373], ["O", 0.6537, 0.9625, 0.9589], ["O", 0.7645, 0.4777, 0.8941], ["O", 0.8525, 0.5374, 0.7947], ["O", 0.3501, 0.8776, 0.468], ["O", 0.7087, 0.1351, 0.8094], ["O", 0.3844, 0.3962, 0.7268], ["O", 0.8846, 0.3057, 0.82], ["O", 0.8273, 0.5634, 0.5198], ["O", 0.8297, 0.5716, 0.9556], ["Al", 0.9301, 0.4942, 0.6483], ["Al", 0.6662, 0.4285, 0.6451], ["Al", 0.2941, 0.4204, 0.8258], ["O", 0.9345, 0.9657, 0.4792], ["Si", 0.1214, 0.7858, 0.9185], ["Si", 0.5555, 0.9087, 0.7842], ["O", 0.118, 0.567, 0.545], ["O", 0.0089, 0.7603, 0.5254], ["O", 0.5122, 0.8202, 0.7495], ["O", 0.7752, 0.7394, 0.9073], ["Al", 0.5378, 0.37, 0.7931], ["O", 0.429, 0.9173, 0.98], ["Al", 0.6292, 0.1321, 0.5024], ["O", 0.9207, 0.0256, 0.6784], ["O", 0.3708, 0.1705, 0.7199], ["O", 0.9161, 0.8103, 0.6928], ["Si", 0.9997, 0.9185, 0.6946]]}, "structure_after_r2scan": {"lattice_angstrom": [[11.81, 0.0, 0.0], [0.0, 11.81, 0.0], [0.0, 0.0, 33.428]], "sites_fractional": [["In", 0.0337, 0.0185, 0.4366], ["In", 0.2441, 0.2671, 0.4489], ["In", 0.9609, 0.4917, 0.4432], ["In", 0.2484, 0.7382, 0.4381], ["In", 0.4902, 0.9933, 0.4449], ["In", 0.7469, 0.2383, 0.4395], ["In", 0.5083, 0.4906, 0.4424], ["In", 0.7113, 0.7213, 0.4314], ["P", 0.1123, 0.3794, 0.4025], ["P", 0.3601, 0.1242, 0.4029], ["P", 0.1251, 0.8657, 0.3961], ["P", 0.3769, 0.6141, 0.3989], ["P", 0.6274, 0.3709, 0.3959], ["P", 0.8823, 0.1236, 0.3964], ["P", 0.6108, 0.8761, 0.3963], ["P", 0.8637, 0.62, 0.3938], ["In", 0.0019, 0.2525, 0.3533], ["In", 0.2514, 0.0007, 0.3539], ["In", 0.9945, 0.746, 0.3524], ["In", 0.243, 0.4941, 0.3546], ["In", 0.4931, 0.242, 0.3569], ["In", 0.7493, 0.9992, 0.354], ["In", 0.4937, 0.746, 0.3523], ["In", 0.7438, 0.4929, 0.3508], ["P", 0.125, 0.125, 0.3091], ["P", 0.375, 0.375, 0.3091], ["P", 0.125, 0.625, 0.3091], ["P", 0.375, 0.875, 0.3091], ["P", 0.625, 0.125, 0.3091], ["P", 0.875, 0.375, 0.3091], ["P", 0.625, 0.625, 0.3091], ["P", 0.875, 0.875, 0.3091], ["In", 0.0, 0.0, 0.265], ["In", 0.25, 0.25, 0.265], ["In", 0.0, 0.5, 0.265], ["In", 0.25, 0.75, 0.265], ["In", 0.5, 0.0, 0.265], ["In", 0.75, 0.25, 0.265], ["In", 0.5, 0.5, 0.265], ["In", 0.75, 0.75, 0.265], ["P", 0.125, 0.375, 0.2208], ["P", 0.375, 0.125, 0.2208], ["P", 0.125, 0.875, 0.2208], ["P", 0.375, 0.625, 0.2208], ["P", 0.625, 0.375, 0.2208], ["P", 0.875, 0.125, 0.2208], ["P", 0.625, 0.875, 0.2208], ["P", 0.875, 0.625, 0.2208], ["In", 0.0, 0.25, 0.1766], ["In", 0.25, 0.0, 0.1766], ["In", 0.0, 0.75, 0.1766], ["In", 0.25, 0.5, 0.1766], ["In", 0.5, 0.25, 0.1766], ["In", 0.75, 0.0, 0.1766], ["In", 0.5, 0.75, 0.1766], ["In", 0.75, 0.5, 0.1766], ["P", 0.125, 0.125, 0.1325], ["P", 0.375, 0.375, 0.1325], ["P", 0.125, 0.625, 0.1325], ["P", 0.375, 0.875, 0.1325], ["P", 0.625, 0.125, 0.1325], ["P", 0.875, 0.375, 0.1325], ["P", 0.625, 0.625, 0.1325], ["P", 0.875, 0.875, 0.1325], ["In", 0.0029, 0.0007, 0.0868], ["In", 0.2548, 0.2464, 0.0852], ["In", 0.0018, 0.5017, 0.0859], ["In", 0.2473, 0.7502, 0.0877], ["In", 0.4894, 0.012, 0.0894], ["In", 0.7554, 0.2467, 0.0896], ["In", 0.5023, 0.5006, 0.0894], ["In", 0.7589, 0.7403, 0.0886], ["P", 0.1362, 0.3826, 0.0368], ["P", 0.3624, 0.1117, 0.0396], ["P", 0.1146, 0.8624, 0.0416], ["P", 0.3887, 0.6361, 0.0427], ["P", 0.6141, 0.3578, 0.0494], ["P", 0.8948, 0.145, 0.0411], ["P", 0.6389, 0.8936, 0.0562], ["P", 0.8593, 0.5999, 0.041], ["In", 0.0128, 0.2639, 0.9875], ["In", 0.2522, 0.9423, 0.9904], ["In", 0.9647, 0.749, 0.0005], ["In", 0.2968, 0.4865, 0.9996], ["In", 0.5001, 0.2322, 0.9971], ["In", 0.763, 0.0074, 0.0073], ["In", 0.5205, 0.7804, 0.0094], ["In", 0.7393, 0.4245, 0.9936], ["O", 0.418, 0.6229, 0.7234], ["O", 0.8891, 0.3594, 0.9569], ["O", 0.1959, 0.2843, 0.6904], ["O", 0.3755, 0.2802, 0.5801], ["Al", 0.4081, 0.7714, 0.705], ["O", 0.2108, 0.6389, 0.6064], ["Al", 0.8265, 0.8367, 0.7989], ["O", 0.487, 0.9024, 0.9007], ["O", 0.5721, 0.2527, 0.7573], ["Si", 0.4127, 0.8435, 0.8668], ["Al", 0.6477, 0.1239, 0.7626], ["O", 0.7129, 0.0508, 0.6409], ["Si", 0.3025, 0.0038, 0.5819], ["O", 0.8804, 0.7239, 0.7681], ["Al", 0.6281, 0.3604, 0.7241], ["O", 0.1245, 0.142, 0.4696], ["O", 0.8813, 0.5547, 0.7003], ["Al", 0.0166, 0.2706, 0.7998], ["Al", 0.6299, 0.8121, 0.7195], ["Al", 0.6951, 0.6551, 0.5144], ["O", 0.4692, 0.4533, 0.5338], ["O", 0.6831, 0.8606, 0.7791], ["O", 0.1637, 0.501, 0.7267], ["Si", 0.3287, 0.2754, 0.7], ["Si", 0.9527, 0.2393, 0.5644], ["O", 0.0604, 0.8508, 0.8818], ["Al", 0.8573, 0.0532, 0.5139], ["O", 0.4306, 0.6939, 0.5999], ["Al", 0.8896, 0.4315, 0.7307], ["O", 0.1216, 0.9528, 0.8071], ["Si", 0.7751, 0.0281, 0.6848], ["Al", 0.5299, 0.1924, 0.6572], ["O", 0.9864, 0.7292, 0.934], ["O", 0.3972, 0.3668, 0.4623], ["O", 0.1434, 0.9459, 0.5056], ["O", 0.209, 0.7321, 0.5058], ["Al", 0.4893, 0.1748, 0.5715], ["Si", 0.0852, 0.6608, 0.5143], ["Al", 0.6494, 0.3636, 0.8784], ["Al", 0.4045, 0.3315, 0.5137], ["Si", 0.2534, 0.8667, 0.5095], ["O", 0.6886, 0.2196, 0.8831], ["O", 0.6032, 0.8687, 0.5998], ["O", 0.8964, 0.9608, 0.8024], ["O", 0.6511, 0.3741, 0.8251], ["Al", 0.1238, 0.0872, 0.5187], ["Al", 0.3809, 0.3959, 0.6167], ["O", 0.3722, 0.5507, 0.9354], ["O", 0.2875, 0.8904, 0.863], ["O", 0.2564, 0.2945, 0.515], ["O", 0.5266, 0.1242, 0.9449], ["O", 0.0962, 0.8727, 0.672], ["O", 0.2744, 0.5083, 0.7884], ["O", 0.0092, 0.0451, 0.9394], ["O", 0.5287, 0.0146, 0.7586], ["O", 0.5686, 0.9799, 0.5012], ["O", 0.3643, 0.5215, 0.6455], ["O", 0.9071, 0.3515, 0.5415], ["Al", 0.2374, 0.8793, 0.665], ["Al", 0.1248, 0.4791, 0.7811], ["Al", 0.6435, 0.9245, 0.5452], ["Si", 0.4812, 0.4614, 0.9383], ["O", 0.6444, 0.0783, 0.5582], ["Al", 0.7899, 0.171, 0.8447], ["Al", 0.696, 0.6276, 0.9401], ["Al", 0.9176, 0.6305, 0.8077], ["O", 0.6299, 0.2849, 0.6777], ["O", 0.14, 0.3524, 0.8152], ["Al", 0.6671, 0.1744, 0.9331], ["O", 0.2579, 0.9627, 0.6241], ["O", 0.5646, 0.4675, 0.7615], ["O", 0.5106, 0.0472, 0.672], ["Si", 0.8759, 0.4563, 0.9217], ["O", 0.1674, 0.6569, 0.8954], ["Si", 0.0163, 0.0018, 0.783], ["O", 0.4023, 0.2813, 0.6569], ["O", 0.7859, 0.7512, 0.4858], ["Al", 0.8853, 0.8357, 0.5085], ["O", 0.6226, 0.5965, 0.5633], ["Al", 0.5068, 0.9754, 0.9445], ["O", 0.4863, 0.8763, 0.8254], ["Al", 0.594, 0.9278, 0.6487], ["O", 0.7683, 0.3583, 0.7456], ["O", 0.5874, 0.2138, 0.6093], ["Al", 0.3142, 0.6093, 0.8915], ["Si", 0.1284, 0.114, 0.9251], ["O", 0.1012, 0.2454, 0.9359], ["O", 0.5318, 0.8077, 0.6769], ["O", 0.9891, 0.4917, 0.8975], ["O", 0.0707, 0.6062, 0.4701], ["O", 0.6831, 0.3885, 0.5403], ["O", 0.7364, 0.1054, 0.7213], ["O", 0.4228, 0.3805, 0.973], ["Al", 0.0964, 0.3761, 0.7068], ["O", 0.427, 0.053, 0.5875], ["O", 0.8745, 0.7421, 0.8407], ["O", 0.9791, 0.1255, 0.534], ["O", 0.3132, 0.8953, 0.5514], ["O", 0.7649, 0.1575, 0.4984], ["Al", 0.2217, 0.2779, 0.5668], ["O", 0.308, 0.7396, 0.6648], ["O", 0.0554, 0.5723, 0.8183], ["O", 0.2302, 0.4203, 0.5927], ["Al", 0.7384, 0.8419, 0.9461], ["O", 0.6841, 0.676, 0.7241], ["O", 0.851, 0.1923, 0.5919], ["Si", 0.3326, 0.6455, 0.6282], ["O", 0.9623, 0.3722, 0.6859], ["Si", 0.1378, 0.5285, 0.5927], ["Si", 0.8072, 0.4227, 0.5195], ["Al", 0.8978, 0.7881, 0.8919], ["Al", 0.4236, 0.0278, 0.7159], ["O", 0.5173, 0.4059, 0.8964], ["O", 0.7842, 0.4437, 0.6309], ["O", 0.797, 0.108, 0.9466], ["Al", 0.7172, 0.14, 0.5986], ["O", 0.1467, 0.0852, 0.8787], ["O", 0.6518, 0.2934, 0.9632], ["O", 0.024, 0.1389, 0.7802], ["O", 0.8423, 0.8631, 0.9849], ["O", 0.2218, 0.1039, 0.5598], ["Al", 0.5567, 0.7325, 0.5792], ["O", 0.247, 0.4874, 0.8677], ["Al", 0.3165, 0.5132, 0.7371], ["O", 0.648, 0.7349, 0.9708], ["Al", 0.1573, 0.9526, 0.8565], ["Al", 0.5653, 0.5759, 0.726], ["O", 0.827, 0.3895, 0.4713], ["O", 0.1968, 0.8095, 0.951], ["Si", 0.5813, 0.4652, 0.5604], ["O", 0.6153, 0.7783, 0.5337], ["O", 0.7031, 0.909, 0.6905], ["Al", 0.7798, 0.3869, 0.7991], ["O", 0.4054, 0.7055, 0.8706], ["O", 0.016, 0.3789, 0.7575], ["O", 0.6182, 0.6078, 0.4699], ["O", 0.8924, 0.1101, 0.8741], ["O", 0.335, 0.9093, 0.707], ["Si", 0.8883, 0.0478, 0.9163], ["O", 0.6119, 0.4847, 0.6893], ["O", 0.5956, 0.146, 0.4499], ["O", 0.5441, 0.4289, 0.6068], ["O", 0.5943, 0.5257, 0.9543], ["Al", 0.839, 0.685, 0.7191], ["O", 0.2315, 0.0713, 0.9525], ["O", 0.0309, 0.5097, 0.6218], ["Al", 0.1027, 0.5376, 0.8696], ["O", 0.0772, 0.265, 0.58], ["O", 0.4075, 0.3315, 0.8204], ["O", 0.8392, 0.919, 0.9083], ["O", 0.8003, 0.9318, 0.5395], ["O", 0.5025, 0.2157, 0.5212], ["O", 0.0185, 0.9422, 0.7393], ["O", 0.648, 0.9523, 0.9589], ["O", 0.7732, 0.4377, 0.8901], ["O", 0.8521, 0.5111, 0.7878], ["O", 0.3371, 0.872, 0.4705], ["O", 0.7043, 0.1148, 0.8087], ["O", 0.3722, 0.3818, 0.7257], ["O", 0.8751, 0.2869, 0.8203], ["O", 0.8123, 0.5575, 0.5218], ["O", 0.8189, 0.5514, 0.9523], ["Al", 0.9138, 0.476, 0.6507], ["Al", 0.6504, 0.4116, 0.6458], ["Al", 0.2842, 0.3998, 0.8267], ["O", 0.9208, 0.9584, 0.4796], ["Si", 0.112, 0.7708, 0.9177], ["Si", 0.5471, 0.8931, 0.7845], ["O", 0.1015, 0.5599, 0.5469], ["O", 0.9942, 0.7542, 0.5271], ["O", 0.501, 0.8056, 0.75], ["O", 0.7617, 0.7297, 0.9093], ["Al", 0.5272, 0.3536, 0.7943], ["O", 0.4238, 0.9057, 0.9812], ["Al", 0.6148, 0.125, 0.5025], ["O", 0.9071, 0.0074, 0.6774], ["O", 0.3615, 0.157, 0.7198], ["O", 0.8989, 0.7929, 0.693], ["Si", 0.9828, 0.9006, 0.6953]]}, "definitions": "The barrier for holes is the channel's valence edge less the insulator's, and that for electrons is the insulator's conduction edge less the channel's. By our own rule, the glass's valence edge passes over one filled level for every 20 anions, which in oxides usually puts it 0.2 to 0.7 eV under the highest, and with nitrogen can put it further. Its conduction edge passes over up to as many empty levels that are spread over fewer than ten atoms.", "run_times": ["r²SCAN and HSE06 on the channel's crystal in our DFT code (8 atoms): 28 s on 16 vCPUs (AMD EPYC).", "melt, quench and vibrations of the glass with PET-MAD, 6 runs (122 atoms): 1,939 to 2,261 s each on 4 vCPUs (AMD EPYC, Intel Xeon).", "r²SCAN relaxation of the glass in our DFT code, 6 runs (122 atoms): 97 to 336 s each on 16 vCPUs (AMD EPYC, Intel Xeon).", "levels of the glass in our DFT code, once with HSE06 and twice with dielectric-dependent PBE0, 6 runs (122 atoms): 254 to 381 s each on 16 vCPUs (Intel Xeon).", "melt and quench of the insulator on the channel with PET-MAD, 10 runs (267 atoms): 795 to 1,652 s each on 16 vCPUs (AMD EPYC, Intel Xeon).", "r²SCAN relaxation of the stack in our DFT code, 10 runs (267 atoms): 190 to 432 s each on 16 vCPUs (AMD EPYC, Intel Xeon)."]}